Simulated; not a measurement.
{"material": "amorphous Si₄₉Al₂₅B₁₄Ti₁₂ oxide", "family": "silicate glasses and oxynitrides", "design": {"base": "Si", "second": "Al", "second_percent": 25, "third": "Ti", "third_percent": 12, "fourth": "B", "fourth_percent": 14, "nitrogen": 0}, "nominal_atomic_percent": {"Al": 8.91, "B": 4.99, "O": 64.35, "Si": 17.47, "Ti": 4.28}, "method": "One cell of this glass, which learned potentials quenched from the melt and DFT then relaxed. One cell's values scatter about the glass's. Springs kept the hot anions from pairing. So fast a quench leaves more disorder than a real glass has, and the composition may really crystallise or unmix. VASP then calculated the cells in r²SCAN+rVV10 at one k-point, without spin. A cell counts as relaxed if no force is over 0.15 eV/Å. A learned potential proposes how the ions follow a strain or a field, and directions in which it slides are pinned. That can leave one cell's modulus a fifth too high. The moduli are Voigt's averages, an upper bound. Neighbours are counted within 1.32 times the cation's usual distance to its three nearest anions, and their means are over the cations. The mean bond length averages each kind of bond's median. The formation energy is from the elements' crystals and molecules, whose runs had their own cutoff and k-meshes, with no correction. The electrons' responses are plain r²SCAN's. The spectrum is of independent electrons on a finer mesh, with the empty bands raised by HSE06's shift. Tauc's line is fitted where α is 30,000 to 100,000 per cm, and no gap is given where it ends well below the cells' lowest transitions. The index is at 633 nm, from ε∞ in a finite field, with that spectrum's dispersion.", "check_against_measurements": {"summary": "Against measurements on dense films and bulk glasses of oxides and oxynitrides, this method's mean error, and its root-mean-square error in a change, were: density 1% low and 5% (45 cases); Young's modulus 18% low and 21% (29 cases); index 1% high and 3% (34 cases); dielectric constant κ 3% low and 37% (76 cases); Tauc gap 13% low and 23% (31 cases, and 1 with no value). Over amorphous materials of all sorts, they were 1% high and 2% for 50 bond lengths, and 1% high and 13% for 53 coordination numbers. No formation energy or thermal conductivity was compared.", "properties": {"density": {"bar": "met", "least_change_taken_as_resolved": "12%"}, "Young's modulus": {"bar": "missed, with an error in a change of 21% (23% among films), against a bar of 11% and 64% for predicting no change", "least_change_taken_as_resolved": "26%"}, "refractive index": {"bar": "missed, with an error in a change of 4.1% among films, against a bar of 3.5% and 19% for predicting no change", "least_change_taken_as_resolved": "7%"}, "dielectric constant κ": {"bar": "missed, with an error in a change of 37% (45% among films), against a bar of 15% and 90% for predicting no change", "least_change_taken_as_resolved": "57%"}, "Tauc gap": {"bar": "missed, with an error in a change of 23%, against a bar of 9% and 39% for predicting no change", "least_change_taken_as_resolved": "26%"}, "mean bond length": {"bar": "missed, with an error in a change of 2.7% among films, against a bar of 2% and 22% for predicting no change", "least_change_taken_as_resolved": "4%"}, "mean coordination number": {"bar": "missed, with an error in a change of 13% (15% among films), against a bar of 10% and 69% for predicting no change", "least_change_taken_as_resolved": "17%"}}}, "atoms_in_the_cell": {"Al": 9, "B": 5, "O": 65, "Si": 18, "Ti": 4}, "density_g_per_cm3": 2.575, "youngs_modulus_gpa": 74.961, "mean_coordination": 3.972, "mean_bond_length_angstrom": 1.653, "formation_energy_ev_per_atom": -2.967, "bulk_modulus_gpa": 56.917, "shear_modulus_gpa": 29.27, "failures": [], "structure_from_the_learned_potential": {"cubic_cell_side_angstrom": 10.944, "positions_angstrom": {"Al": [[2.313, 2.384, 10.504], [7.638, 6.555, 5.029], [4.848, 3.587, 4.617], [9.71, 10.8, 6.722], [7.83, 7.91, 10.547], [7.426, 3.648, 6.619], [2.664, 6.562, 6.839], [8.077, 10.255, 3.881], [1.823, 10.368, 3.714]], "B": [[5.053, 3.012, 9.842], [9.881, 7.819, 6.185], [0.901, 3.981, 1.337], [8.855, 1.561, 4.487], [1.591, 7.402, 4.219]], "O": [[4.182, 9.329, 8.522], [0.436, 6.843, 10.416], [9.305, 9.618, 2.908], [1.073, 3.209, 2.457], [7.785, 2.463, 7.855], [1.542, 10.485, 7.768], [6.19, 9.815, 6.985], [1.414, 3.79, 0.12], [7.27, 8.541, 9.042], [10.065, 2.223, 3.955], [0.863, 6.411, 3.502], [6.335, 6.794, 6.14], [10.567, 1.167, 7.364], [6.831, 6.276, 3.52], [8.435, 10.764, 7.97], [4.59, 7.662, 3.325], [8.911, 8.952, 0.372], [0.823, 0.496, 2.775], [8.694, 1.393, 10.174], [10.93, 5.051, 1.364], [6.51, 0.317, 9.176], [3.554, 10.311, 3.006], [1.677, 5.202, 7.261], [10.881, 9.022, 9.234], [6.458, 9.694, 4.044], [6.91, 4.997, 7.943], [2.378, 6.955, 5.187], [6.309, 3.046, 9.954], [3.699, 2.398, 4.986], [2.099, 0.292, 5.163], [8.598, 6.288, 10.115], [8.994, 3.901, 10.617], [7.628, 2.672, 1.411], [1.236, 1.533, 9.5], [9.638, 4.85, 3.558], [4.182, 0.533, 6.818], [9.002, 0.251, 5.175], [3.813, 2.986, 9.708], [6.005, 5.567, 10.314], [8.311, 4.981, 5.684], [9.607, 7.119, 2.158], [8.831, 7.875, 5.352], [1.397, 8.704, 3.878], [2.211, 8.974, 10.335], [10.459, 9.093, 6.693], [10.657, 4.077, 5.973], [10.469, 6.694, 6.638], [2.114, 2.04, 7.099], [8.373, 2.7, 5.265], [0.335, 8.92, 1.12], [3.049, 1.431, 0.833], [6.533, 7.687, 0.714], [7.894, 1.103, 3.439], [5.758, 0.919, 1.89], [4.473, 9.958, 0.114], [4.888, 5.81, 1.629], [4.068, 9.086, 5.773], [4.223, 5.988, 7.442], [4.417, 5.152, 4.094], [4.198, 7.394, 10.429], [10.143, 1.966, 1.29], [6.077, 3.0, 3.548], [5.74, 4.065, 6.142], [1.871, 7.885, 7.7], [10.376, 4.906, 8.538]], "Si": [[8.883, 2.45, 0.432], [10.521, 5.93, 2.726], [0.113, 1.889, 2.643], [3.784, 8.909, 10.036], [6.753, 1.98, 2.571], [0.846, 9.05, 7.873], [1.112, 1.123, 7.969], [9.456, 3.988, 4.911], [5.346, 6.697, 0.376], [5.25, 6.164, 3.193], [7.002, 9.915, 8.349], [4.557, 9.936, 7.057], [9.755, 8.699, 1.699], [5.644, 5.598, 6.911], [0.13, 5.211, 7.072], [3.018, 1.334, 5.947], [0.711, 8.46, 10.563], [7.843, 1.218, 8.837]], "Ti": [[7.393, 4.767, 9.7], [10.301, 5.432, 10.247], [4.743, 9.212, 4.089], [4.159, 0.216, 1.416]]}}, "structure_relaxed_by_dft": {"cubic_cell_side_angstrom": 10.946, "positions_angstrom": {"Al": [[2.324, 2.387, 10.504], [7.646, 6.556, 5.028], [4.857, 3.595, 4.624], [9.719, 10.801, 6.721], [7.839, 7.906, 10.547], [7.434, 3.647, 6.618], [2.664, 6.56, 6.846], [8.071, 10.258, 3.887], [1.823, 10.372, 3.715]], "B": [[5.071, 2.994, 9.837], [9.889, 7.816, 6.188], [0.905, 3.988, 1.335], [8.848, 1.561, 4.493], [1.585, 7.408, 4.23]], "O": [[4.181, 9.334, 8.527], [0.432, 6.849, 10.401], [9.296, 9.626, 2.907], [1.064, 3.214, 2.459], [7.795, 2.469, 7.856], [1.54, 10.497, 7.77], [6.19, 9.815, 6.989], [1.429, 3.793, 0.121], [7.275, 8.534, 9.041], [10.059, 2.238, 3.959], [0.851, 6.427, 3.499], [6.347, 6.797, 6.14], [10.564, 1.178, 7.362], [6.832, 6.277, 3.52], [8.439, 10.763, 7.961], [4.586, 7.67, 3.331], [8.906, 8.969, 0.365], [0.811, 0.495, 2.786], [8.71, 1.382, 10.172], [10.94, 5.066, 1.36], [6.516, 0.317, 9.179], [3.534, 10.308, 2.994], [1.677, 5.204, 7.283], [10.887, 9.033, 9.232], [6.453, 9.699, 4.06], [6.923, 5.009, 7.942], [2.373, 6.946, 5.195], [6.329, 3.038, 9.941], [3.72, 2.395, 4.994], [2.106, 0.294, 5.164], [8.6, 6.285, 10.129], [8.994, 3.901, 10.625], [7.618, 2.664, 1.401], [1.238, 1.536, 9.507], [9.635, 4.86, 3.551], [4.184, 0.531, 6.824], [9.002, 0.248, 5.178], [3.828, 2.964, 9.709], [6.006, 5.55, 10.315], [8.313, 4.98, 5.677], [9.597, 7.127, 2.145], [8.841, 7.871, 5.348], [1.384, 8.717, 3.904], [2.216, 8.968, 10.341], [10.466, 9.093, 6.696], [10.665, 4.085, 5.966], [10.47, 6.692, 6.651], [2.114, 2.047, 7.098], [8.369, 2.7, 5.272], [0.333, 8.92, 1.121], [3.041, 1.423, 0.837], [6.537, 7.681, 0.706], [7.89, 1.1, 3.44], [5.754, 0.904, 1.902], [4.483, 9.948, 0.124], [4.884, 5.817, 1.635], [4.068, 9.08, 5.775], [4.229, 6.003, 7.444], [4.417, 5.161, 4.108], [4.206, 7.388, 10.423], [10.139, 1.971, 1.295], [6.075, 3.006, 3.542], [5.744, 4.069, 6.147], [1.879, 7.893, 7.695], [10.357, 4.891, 8.54]], "Si": [[8.882, 2.445, 0.428], [10.514, 5.942, 2.718], [0.109, 1.894, 2.646], [3.788, 8.905, 10.04], [6.749, 1.976, 2.571], [0.852, 9.056, 7.87], [1.108, 1.135, 7.973], [9.463, 3.985, 4.901], [5.35, 6.686, 0.371], [5.247, 6.172, 3.2], [7.009, 9.913, 8.352], [4.558, 9.931, 7.06], [9.749, 8.711, 1.693], [5.65, 5.604, 6.913], [0.127, 5.207, 7.083], [3.024, 1.337, 5.953], [0.711, 8.467, 10.563], [7.851, 1.22, 8.834]], "Ti": [[7.409, 4.771, 9.696], [10.309, 5.434, 10.252], [4.733, 9.227, 4.091], [4.152, 0.209, 1.417]]}}, "run_times": ["melt and quench on the learned potential PET-MAD-S 1.6 (with VASP's single points, to correct its pressure), 6 runs (98 to 101 atoms): 5,877 to 10,572 s each on 4 vCPUs (AMD EPYC).", "r²SCAN+rVV10 relaxation in VASP, 6 runs (98 to 101 atoms): 360 to 773 s each on 16 vCPUs (AMD EPYC, Intel Xeon).", "r²SCAN response to a field in VASP, 4 runs (98 to 101 atoms): 875 to 1,583 s each on 16 vCPUs (AMD EPYC, Intel Xeon).", "r²SCAN response to a field in VASP (again, by damped steps, as the Born charges had missed their sum rule), 2 runs (98 to 101 atoms): 1,061 to 3,151 s each on 16 vCPUs (AMD EPYC, Intel Xeon).", "r²SCAN+rVV10 force constants in VASP, 4 runs (98 to 101 atoms): 492 to 804 s each on 16 vCPUs (AMD EPYC, Intel Xeon).", "r²SCAN+rVV10 elastic constants in VASP, 6 runs (98 to 101 atoms): 888 to 1,480 s each on 16 vCPUs (AMD EPYC, Intel Xeon).", "HSE06 levels in VASP, 4 runs (98 to 101 atoms): 158 to 290 s each on 16 vCPUs (AMD EPYC, Intel Xeon).", "r²SCAN optical spectrum in VASP, 4 runs (98 to 101 atoms): 523 to 1,262 s each on 16 vCPUs (AMD EPYC, Intel Xeon)."]}